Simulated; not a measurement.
{"formula": "YCuTeS", "space_group": "P2_1/c", "property": "point defect", "of": {"defect": "interstitial H"}, "method": {"name": "HSE06 supercell at one k-point, with the atoms held where r²SCAN left them after a search in PBEsol, and corrected for its size", "program": "VASP 6.6.1, with our DFT code for the band gap and the permittivities, and pydefect 0.10.1 for the correction", "known_error": "Hydrogen's levels were 0.09 eV from measured ones on average in eight semiconductors."}, "notes": ["Charges from +1 to −1 were calculated, in a supercell of 48 atoms whose images lie 9.7 Å apart. There, at one mean-value k-point, away from Γ, VASP relaxed twelve defect structures with PBEsol, and then, with r²SCAN, the best at each charge that the defect held. A relaxation stops, often at its first step in the second functional, once it is predicted to gain under 4 meV more in the first or 8 meV in the second, and that gain is counted. One that runs out of steps may have up to 50 meV left. The size correction (after Kumagai and Oba) uses a static permittivity of 20 to 37 by axis.", "Only its likeliest places were calculated, so a lower one may have been missed. Only the nearest neighbours are listed, so longer bonds may be left out.", "The remaining notes are on the crystal's structure and ground state.", "r²SCAN puts Cu's and Ag's filled d levels too high, so such a compound's gap is typically 0.6 to 1.1 eV too narrow, and can close.", "With spin–orbit coupling a gap in r²SCAN is usually too narrow, so it needn't be nearer the real one than the gap without."], "caution": "Some of these results are doubtful; see the notes after them.", "values": {"host_band_gap_eV": 1.13, "stable_charges": [1, -1], "further_charges_may_be_stable": true, "transition_levels": [{"charges": "+1/-1", "above_valence_band_eV": 0.51, "below_conduction_band_eV": 0.62}]}, "structure": {"cell": {"a": 6.309, "b": 7.42, "c": 7.441, "beta": 92.73}, "sites": [["Y", "4e", 0.1377, 0.0227, 0.2699], ["Cu", "4e", 0.4229, 0.6543, 0.4637], ["Te", "4e", 0.3791, 0.1115, 0.7242], ["S", "4e", 0.0774, 0.7322, 0.4993]], "relaxed_in": "r²SCAN", "starting_structure": "a guess, made by putting other elements into another crystal's structure, and relaxing or resizing it with learned potentials"}, "ground_state": {"method": "r²SCAN", "program": "our DFT code", "energy_above_hull_meV_per_atom": 35, "magnetic_order": "none"}, "notes_on_the_results": {"notes": ["VASP then ran HSE06 on three of the defect's structures and on the perfect cell, with the atoms held. Those are the states that were stable in r²SCAN or might become so, and the hybrid hasn't tested any other charge. The valence-band top is the perfect cell's highest level, moved by r²SCAN's step from its k-point to the true top, and the gap of 1.1 eV is HSE06's by our DFT code. These values leave out spin–orbit coupling, which narrows the ground state's gap by 0.10 eV.", "As the Fermi level rises through the gap, the defect's charge goes from +1 to −1. (+1/−1) lies 0.51 eV above the valence-band top and 0.62 eV below the conduction-band bottom. It takes more than one electron at once, but there the charge 0 lies 0.07 eV higher, so near that a negative U isn't shown.", "Counting from the valence-band top, the study from r²SCAN's energies, in the same gap, has (+1/0) at 0.47 eV; (0/−1) at 0.60 eV.", "At a charge of +1, it has 1 Cu at 1.64 Å and 1 Te at 1.84 Å. At a charge of −1, it has 2 Cu at 1.63 Å and 1 Y at 2.16 Å.", "Not every starting structure settled in the search for a distortion that traps an electron at a charge of +1, so a lower state at a charge of 0 may have been missed."]}, "run_times": {"this_property": ["Our DFT code, r²SCAN single point (16 atoms, 36 k-points): 15 s on 4 vCPUs (Intel Xeon).", "Our DFT code, HSE06 single point with band energies (16 atoms, 54 k-points, bands at 1 k-point): 4.4 min on 16 vCPUs (AMD EPYC).", "Our DFT code, HSE06 single point (16 atoms, 54 k-points): 3.6 min on 16 vCPUs (AMD EPYC).", "Our DFT code, r²SCAN single point with band energies (16 atoms, 54 k-points, bands at 4 k-points): 19 s on 4 vCPUs (Intel Xeon).", "Our DFT code, r²SCAN DFPT Γ-point phonons, permittivity and Born charges with their ground state (16 atoms, 108 k-points, 441-point k-mesh for the density and further k-points of its own for the field's response): 6.4 min on 16 vCPUs (AMD EPYC).", "pydefect, finite-size charge corrections, 14 runs: 2 to 3 s each on 4 vCPUs, summing to 32 s.", "Its runs, timed or not, include those on the perfect crystal, and the semilocal search for the defect's structures."]}}